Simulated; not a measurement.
{"formula": "NaNi3O6", "space_group": "C2/m", "property": "relaxed structure and formation energy", "method": {"name": "r²SCAN+U (U = 2.4 eV on Ni)", "program": "dft", "known_error": "On oxides and halides with a U in our tests, it missed measured formation enthalpies by 0.03 eV per atom and volumes by 1% on average. Its competing phases and elements may have used any of our builds. Put on one zero, their energies agreed within 0.13 meV per atom in nine of ten, but about one magnetic run in fifty ended in another state."}, "notes": ["A learned potential took the relaxation's first steps, and DFT finished it. No distortion of lower symmetry was looked for, except any that an order of spins or orbitals brings, so the crystal may be unstable against one.", "The hull is built from a list of measured and predicted phases of these elements, in the same method. Most of those were relaxed by a learned potential and then loosely by DFT, which in a few left the potential's cell as it was.", "The energies of the metals with a U, and of O₂, F₂ and Cl₂, each have a shift that is fitted to measured formation enthalpies.", "A label such as Ni1 counts that element's sites, in the structure's order.", "The formation energy is relative to bcc Na, Ni's fitted energy and O₂'s fitted energy.", "Our list of phases has no other structure of this formula, so none was compared.", "In our tests on oxides, the gap in r²SCAN with a U missed measured ones by 0.5 eV on average, and was about as often too wide as too narrow.", "r²SCAN+U can choose the wrong magnetic order, or give one to a crystal that really has none."], "caution": "Some of these results are doubtful; see the notes after them.", "structure": {"cell": {"a": 4.914, "b": 8.298, "c": 5.901, "beta": 107.41}, "sites": [["Na", "2a", 0, 0, 0], ["Ni", "2d", 0, 0.5, 0.5], ["Ni", "4h", 0, 0.1661, 0.5], ["O", "4i", 0.2034, 0, 0.6803], ["O", "8j", 0.2326, 0.3334, 0.6691]], "relaxed_in": "r²SCAN+U (U = 2.4 eV on Ni)", "before_relaxation": {"source": "a calculated one, made by putting other elements into a structure from the Materials Project or the Crystallography Open Database and relaxing it with the learned potential PET-OMat", "space_group": "C2/m", "cell": {"a": 4.947, "b": 8.367, "c": 5.956, "beta": 107.56}, "sites": [["Na", "2a", 0, 0, 0], ["Ni", "2d", 0, 0.5, 0.5], ["Ni", "4h", 0, 0.1659, 0.5], ["O", "4i", 0.2031, 0, 0.6804], ["O", "8j", 0.2337, 0.3325, 0.6694]]}}, "values": {"formation_energy_eV_per_atom": -1.038, "energy_above_hull_meV_per_atom": 21, "band_gap_eV": 0.87, "gap_is_direct": false, "least_direct_gap_eV": 0.94, "density_g_per_cm3": 4.27, "volume_Å3_per_atom": 11.48, "magnetic_order": "ferromagnetic", "kind_of_order_is_decided_in_this_method": false, "net_moment_μB_per_formula_unit": 1.0, "dimensions_of_bonding": 3, "is_polar": false, "nearest_neighbours_Å": {"Ni–O": 1.84, "Na–O": 2.38}, "neighbours": {"Na": "6 O (2 at 2.38 and 4 at 2.43 Å)", "Ni1": "6 O (4 at 1.88 and 2 at 2.05 Å) [NiO₆ octahedron, angles 82 to 98°]", "Ni2": "6 O (2 at 1.84, 2 at 1.87 and 2 at 1.88 Å) [NiO₆ octahedron, angles 82 to 97°]", "O1": "3 Ni (2 at 1.84 and 1 at 2.05 Å) and 1 Na at 2.38 Å", "O2": "3 Ni (1 at 1.87 and 2 at 1.88 Å) and 1 Na at 2.43 Å"}, "shortest_distances_of_other_pairs_Å": {"Ni–Ni": 2.76, "Na–Ni": 3.23}, "lowest_mixture_of_other_formulas": [{"formula": "NaNi2O4", "space_group": "P2_1/m", "share_of_atoms": 0.7, "formation_energy_eV_per_atom": -1.155, "structure_is_from": "our own calculations"}, {"formula": "Ni7O8", "space_group": "Fm-3m", "share_of_atoms": 0.214, "formation_energy_eV_per_atom": -1.166, "structure_is_from": "our own calculations"}, {"formula": "O2", "share_of_atoms": 0.086}], "energy_above_that_mixture_meV_per_atom": 21}, "notes_on_the_results": {"notes": ["Another state ties with parallel spins, which are shown by convention.", "The lowest orders that were compared lie within 1 meV per magnetic atom of each other, so in this method the crystal would order only below about 10 K, if at all, unless other pairs of spins couple more strongly.", "Through its 6 O, Na shares edges with 6 Ni, and corners with 6 Ni. Through its 6 O, each Ni shares edges with 2 Na and 6 Ni, and corners with 2 Na.", "The relaxed crystal is itself among the listed phases, one built by analogy with a form of NaCo₃O₆.", "The magnetic order is undecided, since the lowest states are too close to rank with confidence.", "The gap depends on the order: in r²SCAN+U and on the same k-points, another state, with opposed spins and no net moment, has a gap that is 0.09 eV wider.", "Occupations of the d shells' natural orbitals, out of 1 for each spin, with U = 2.4 eV on Ni: Ni1, majority 0.99 × 4, 0.58 and minority 0.99 × 3, 0.37, 0.26; Ni2, 1.00 × 2, 0.99, 0.54, 0.53 in both spins.", "The electrons with a U may settle in several states, and this is the lowest that a search found in this cell.", "The band gap is indirect, from the zone-boundary point k = (0, 0, 0.5) to a point near k = (0.24, 0.93, 0.23). Both edges of the gap belong to the majority spin. The least direct gap within one spin lies at a point near k = (0.25, 1, 0.17). Here k is in the reciprocal axes of the conventional cell."]}, "run_times": {"relaxation_and_ground_state": ["r²SCAN+U single point, 13 runs: from 4 s (10 atoms, 48 k-points, spin-polarised, light settings) to 36 s (10 atoms, 100 k-points, spin-polarised) on 4 vCPUs, summing to 2.4 min.", "r²SCAN+U single point, 6 runs (spin-polarised): from 8 s (20 atoms, 48 k-points, light settings) to 26 s (20 atoms, 192 k-points) on 16 vCPUs, summing to 97 s.", "r²SCAN+U search for the lowest filling of the orbitals, 3 runs (10 atoms, 3×3×3 k-mesh, spin-polarised, light settings): 5 to 45 s each on 4 vCPUs, summing to 71 s.", "r²SCAN+U relaxation (10 atoms, 180 k-points, spin-polarised, 7 steps): 16 s on 16 vCPUs (Intel Xeon).", "r²SCAN+U single point with band energies, 3 runs (10 atoms, 384 k-points, spin-polarised): from 11 s (bands at 17 k-points) to 19 s (bands at 52 k-points) on 16 vCPUs (Intel Xeon), summing to 48 s.", "Together these used 57 vCPU-minutes."]}}